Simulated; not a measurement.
{"formula": "C14H16N2O4", "space_group": "Pc", "property": "Bader charges", "method": {"name": "r²SCAN+rVV10, with Bader's analysis of the density", "program": "our DFT code", "known_error": "In our tests on over 100 crystals, our DFT code's and VASP's mean charges of an element differed by 0.01 e in the median, and by about 0.3 e at most, in perchlorates, where our DFT code's match a calculation with all the electrons."}, "notes": ["Sites are numbered by element in the order of the structure's list, and are given only where an element's atoms differ by 0.05 e or more.", "A Bader charge is not an oxidation state: in a salt it's usually smaller, and in an alloy it also counts how the atoms share the space.", "Our own script averages the atoms' charges, and gives any maximum of the density on a bond between two like atoms of a non-metal or metalloid to those atoms.", "The remaining notes are on the crystal's structure and ground state.", "In a crystal of molecules, the gap in r²SCAN+rVV10 was typically 35 to 45% narrower than by G₀W₀ in our tests."], "caution": "The crystal's structure or ground state is in some doubt; see the notes after the results.", "structure": {"cell": {"a": 3.651, "b": 8.222, "c": 21.582, "beta": 97.15}, "sites": [["C", "2a", 0, -0.008, 0], ["C", "2a", 0.0396, 0.1587, 0.9901], ["C", "2a", 0.0773, 0.3643, 0.146], ["C", "2a", 0.0453, 0.1149, 0.4519], ["C", "2a", 0.1085, 0.244, 0.1021], ["C", "2a", 0.1242, 0.2097, 0.9317], ["C", "2a", 0.165, 0.094, 0.8866], ["C", "2a", 0.4355, 0.405, 0.3418], ["C", "2a", 0.5825, 0.4745, 0.7991], ["C", "2a", 0.7443, 0.0215, 0.2289], ["C", "2a", 0.7476, 0.1165, 0.6836], ["C", "2a", 0.8269, 0.4555, 0.5711], ["C", "2a", 0.8538, 0.4332, 0.0238], ["C", "2a", 0.9987, 0.2791, 0.0392], ["H", "2a", 0.0199, 0.2454, 0.4573], ["H", "2a", 0.1698, 0.3371, 0.9222], ["H", "2a", 0.1659, 0.3425, 0.1953], ["H", "2a", 0.2327, 0.1297, 0.8409], ["H", "2a", 0.2273, 0.1264, 0.1158], ["H", "2a", 0.226, 0.1902, 0.3473], ["H", "2a", 0.3533, 0.4044, 0.7749], ["H", "2a", 0.5809, 0.1228, 0.2086], ["H", "2a", 0.636, 0.0197, 0.7711], ["H", "2a", 0.721, 0.4649, 0.2637], ["H", "2a", 0.7686, 0.3897, 0.8258], ["H", "2a", 0.7106, 0.335, 0.5619], ["H", "2a", 0.7557, 0.4657, 0.976], ["H", "2a", 1.0248, 0.0636, 0.2433], ["H", "2a", 0.9309, 0.3384, 0.6767], ["H", "2a", 0.9311, 0.0535, 0.5442], ["O", "2a", 0.3166, 0.2689, 0.314], ["O", "2a", 0.4172, 0.4316, 0.3972], ["O", "2a", 0.5943, 0.1123, 0.63], ["O", "2a", 0.9366, 0.2426, 0.7083], ["N", "2a", 0.1261, 0.0653, 0.3961], ["N", "2a", 0.9397, 0.488, 0.6312]], "relaxed_in": "r²SCAN+rVV10", "starting_structure": "a measured one from the Crystallography Open Database"}, "values": {"mean_charges_e": {"C": 0.38, "H": 0.15, "O": -1.25, "N": -1.33}, "charges_of_unlike_sites_e": {"C1": -0.02, "C2": -0.02, "C3": 0.53, "C4": 0.54, "C5": -0.03, "C6": -0.03, "C7": 0.53, "C8": 1.67, "C9": -0.04, "C10": -0.03, "C11": 1.68, "C12": 0.53, "C13": -0.03, "C14": -0.02, "H1": 0.1, "H2": 0.13, "H3": 0.07, "H4": 0.06, "H5": 0.12, "H6": 0.63, "H7": 0.08, "H8": 0.03, "H9": 0.04, "H10": 0.05, "H11": 0.04, "H12": 0.1, "H13": 0.13, "H14": 0.06, "H15": 0.63, "H16": 0.12}, "mean_basin_volumes_Å3": {"C": 9.5, "H": 5.5, "O": 17.5, "N": 14.9}}, "ground_state": {"method": "r²SCAN+rVV10", "program": "our DFT code", "energy_above_hull_meV_per_atom": 164, "magnetic_order": "none"}, "notes_on_the_results": {"notes": ["The remaining notes are on the crystal's structure and ground state.", "The crystal's relaxation moved far from the starting structure.", "Its volume ends 10% smaller and its cell's a ends 6% shorter than in the measured structure from which it began. The calculation leaves out thermal and zero-point expansion."]}, "run_times": {"this_property": ["Our DFT code, r²SCAN+rVV10 single point with Bader charges (72 atoms, 60 k-points): 46 s on 16 vCPUs (AMD EPYC)."]}}